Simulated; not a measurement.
{"formula": "EuTiO3", "space_group": "Pm-3m", "property": "relaxed structure and ground state", "method": {"name": "r²SCAN", "program": "VASP 6.6.1", "in_general": "The crystal is relaxed with density functional theory in VASP, a plane-wave PAW code, using r²SCAN, a meta-GGA functional, with spin. DFT starts from a learned potential's guess (PET-MAD or PET-OMat) where that lies near the starting structure, and from the starting structure too where the guess goes far. A few collinear magnetic orders are tried wherever a moment survives, and the relaxation keeps the starting symmetry unless such an order lowers it. All this is at 0 K, for perfectly ordered crystals, without zero-point energy, spin–orbit coupling, a Hubbard U or long-range dispersion forces. VASP gives the energies, forces and stresses, and our own optimiser moves the atoms and the cell, with the stress corrected for the finite cutoff.", "caveats": ["r²SCAN can make the volume of a compound of divalent Eu 5% too small. It also binds trivalent Eu too weakly, by about 0.6 eV for each Eu atom beyond its usual error, in our test against measurement.", "The ground state's runs didn't search the filling of the open d or f shell, so a state of lower energy, perhaps with a gap, may have been missed."]}, "notes": ["r²SCAN can make the volume of a compound of divalent Eu 5% too small. It also binds trivalent Eu too weakly, by about 0.6 eV for each Eu atom beyond its usual error, in our test against measurement."], "caution": "Some of these results are doubtful; see the notes after them.", "structure": {"cell": {"a": 3.898}, "sites": [["Eu", "1a", 0, 0, 0], ["Ti", "1b", 0.5, 0.5, 0.5], ["O", "3c", 0, 0.5, 0.5]], "relaxed_in": "r²SCAN", "starting_structure": "a measured one from the Crystallography Open Database", "before_relaxation": {"space_group": "Pm-3m", "cell": {"a": 3.905}, "sites": [["Eu", "1a", 0, 0, 0], ["Ti", "1b", 0.5, 0.5, 0.5], ["O", "3c", 0, 0.5, 0.5]]}}, "values": {"volume_Å3_per_atom": 11.85, "density_g_per_cm3": 6.95, "formation_energy_eV_per_atom": -3.466, "cohesive_energy_eV_per_atom": 6.53, "band_gap_eV": 0.0, "magnetic_order": "antiferromagnetic", "net_spin_moment_μB_per_formula_unit": 0.0, "largest_atomic_spin_moment_μB": 6.66}, "measured": ["Measured at an unlisted temperature: a = 3.905 Å (Brous et al., Acta Crystallographica 6, 67, 1953; COD 2310755). The relaxed volume is 0.5% smaller."], "notes_on_the_results": {"notes": ["Relaxed EuTiO₃: space group Pm-3m, 5 atoms in the primitive cell, 11.85 Å³ per atom, 6.95 g/cm³", "Neighbours: Eu has 12 O at 2.76 Å [EuO₁₂ cuboctahedron]. Ti has 6 O at 1.95 Å [TiO₆ octahedron]. O has 2 Ti at 1.95 Å (180° apart) and 4 Eu at 2.76 Å. The shortest Eu–Ti distance is 3.38 Å, Eu–Eu 3.90 Å and Ti–Ti 3.90 Å.", "Formation energy: −3.466 eV per atom, from distorted bcc Eu (space group Cmme, antiferromagnetic in r²SCAN), ω-Ti (space group P6/mmm, lower in r²SCAN than its usual form) and O₂ molecules.", "Magnetism: undecided, since the lowest states are too close to rank with confidence. One has a net moment of 7.0 μB per formula unit, and the results here are for another, which is antiferromagnetic, with no net moment. Spins are opposed in all of the Eu–Eu pairs at 3.90 Å and in none at 5.51 Å. The spins form alternating (111) layers, 2.3 Å apart. The pairs that O bridges at over 140° are Eu–O–Eu at 5.51 Å (180°), all parallel. The moments within atomic spheres, whose radii are about 0.4 of each atom's shortest bond and so grow with it, are Eu ±6.66 μB.", "This is the lowest state found from 16 collinear starts. On the structure relaxed from parallel spins, rougher runs with fewer k-points give the states these energies in meV per Eu, by the share of Eu–Eu pairs that are opposed: this order (all at 3.90 Å and none at 5.51 Å), −4.3; parallel, 0; 2/3 at 3.90 Å and 2/3 at 5.51 Å, +4.2; 1/3 at 3.90 Å and 2/3 at 5.51 Å, +4.3. With the full k-points, and relaxed only where that promised a gain, this state lies 4.1 meV per Eu below parallel spins. This order promised next to none, so its structure is the one to which the parallel start relaxed.", "Band gap (r²SCAN): none, as the valence and conduction bands overlap, by at least 0.08 eV. The density of states at the Fermi level, averaged over about 0.1 eV, is 0.29 per eV per atom. But r²SCAN puts europium's filled 4f states too high, which often closes a gap. The electrons here nearly fill whole bands, so the real crystal may well be a semiconductor."], "on_the_method": {"caveats": ["The density of states at the Fermi level, averaged over about 0.1 eV, is 0.29 per eV per atom. But r²SCAN puts europium's filled 4f states too high, which often closes a gap."]}}, "run_times": {"this_calculation": ["VASP, r²SCAN single point, 25 runs (spin-polarised): from 77 s (5 atoms, 128 k-points, light settings) to 50 min (20 atoms, 64 k-points, light settings) on 4 vCPUs, summing to 3.4 h.", "The learned potential PET-OMat, finite-difference Hessian to precondition DFT's relaxation (5 atoms): 10 s on 4 vCPUs (Intel Xeon).", "VASP, r²SCAN relaxation (5 atoms, 500 k-points, spin-polarised, 2 steps): 5.8 min on 4 vCPUs (AMD EPYC).", "VASP, r²SCAN single point with band energies (10 atoms, 7×7×7 k-mesh, bands at 185 k-points, spin-polarised): 30 min on 16 vCPUs (AMD EPYC).", "Together these used 22 vCPU-hours."]}}